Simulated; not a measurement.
{"formula": "BiAsSe3", "space_group": "P2_1/m", "property": "Seebeck coefficient against doping and temperature", "of": {"carriers": "electrons"}, "method": {"name": "Boltzmann equation at a constant relaxation time, on r²SCAN's bands with spin–orbit coupling and without rVV10", "program": "The DFT code and BoltzTraP2 26.3.1", "known_error": "In our tests on 18 doped crystals with gaps under 1 eV in r²SCAN, it missed 76 measured coefficients by 24 μV/K in the median, and nine in ten by under 100. Our checks add no k-points between the lines that a note describes, so a value can occasionally be off by several times what they show, above all where many bands cross near an edge, as in a supercell."}, "notes": ["Each mass is that of one parabolic band with as many electrons and the same conductivity or Seebeck coefficient. Those are of the electrons alone, and count the undoped crystal's own among them.", "The values without an axis are for grains of all orientations side by side. In so low a symmetry the axes are the conductivity's principal ones, which are found anew at each doping and temperature.", "While one sign of carrier conducts, the coefficient depends on how the relaxation time changes with energy, and not on its length. The second set of values has scattering in proportion to the density of states, which in doped crystals missed measurements by more, nearly always falling short, and sometimes had the wrong sign.", "Doping only moves the Fermi level in the static crystal's bands, which is crude at 10²¹ per cm³. Phonon drag and polarons are left out, and whether the crystal can be so doped or so heated isn't calculated.", "The remaining notes are on the crystal's structure and ground state.", "Without spin–orbit coupling, the gap in r²SCAN+rVV10 of a compound of Pb, Bi or Po can be far wider than the real one, as it is in PbTe and Bi₂Te₃.", "With spin–orbit coupling a gap in r²SCAN+rVV10 is usually too narrow, so it needn't be nearer the real one than the gap without."], "caution": "Some of these results are doubtful; see the notes after them.", "structure": {"cell": {"a": 7.271, "b": 4.131, "c": 10.79, "beta": 108.06}, "sites": [["Bi", "2e", 0.2299, 0.25, 0.4986], ["As", "2e", 0.6315, 0.25, 0.14], ["Se", "2e", 0.0034, 0.25, 0.666], ["Se", "2e", 0.3005, 0.25, 0.0021], ["Se", "2e", 0.5091, 0.25, 0.3353]], "relaxed_in": "r²SCAN+rVV10", "starting_structure": "a calculated one from the Alexandria database"}, "values": {"net_doping_per_cm3": [1e+18, 1e+19, 1e+20, 1e+21], "seebeck_coefficient_microvolt_per_K": {"300 K": [-398, -212, -97, -46], "600 K": [-231, -340, -186, -88], "900 K": [-5, -138, -248, -124]}, "seebeck_coefficient_with_scattering_by_density_of_states_microvolt_per_K": {"300 K": [-327, -139, 8, 14], "600 K": [-327, -239, -65, -7], "900 K": [-158, -196, -130, -38]}, "seebeck_coefficient_by_axis_microvolt_per_K": {"best conducting": {"300 K": [-399, -213, -93, -11], "600 K": [-270, -328, -165, -48], "900 K": [-19, -142, -217, -88]}, "second": {"300 K": [-408, -224, -128, -78], "600 K": [-153, -391, -249, -126], "900 K": [9, -146, -308, -157]}, "third": {"300 K": [-372, -183, -53, -119], "600 K": [-116, -324, -199, -141], "900 K": [42, -91, -282, -162]}}, "conductivity_over_relaxation_time_1e18_per_ohm_m_s": {"300 K": [0.078, 0.73, 4.8, 19], "600 K": [0.098, 0.45, 3.5, 18], "900 K": [0.62, 0.69, 2.7, 17]}, "conductivity_over_relaxation_time_by_axis_1e18_per_ohm_m_s": {"best conducting": {"300 K": [0.18, 1.7, 11, 30], "600 K": [0.2, 0.97, 7.5, 28], "900 K": [1.1, 1.3, 5.1, 25]}, "second": {"300 K": [0.035, 0.34, 2.5, 22], "600 K": [0.066, 0.27, 2.4, 22], "900 K": [0.54, 0.58, 2.3, 21]}, "third": {"300 K": [0.022, 0.2, 0.83, 4.7], "600 K": [0.025, 0.1, 0.69, 5.1], "900 K": [0.17, 0.18, 0.64, 5.3]}}, "undoped_seebeck_coefficient_microvolt_per_K": {"300 K": -238, "600 K": -39, "900 K": 12}, "undoped_seebeck_coefficient_with_scattering_by_density_of_states_microvolt_per_K": {"300 K": -653, "600 K": -283, "900 K": -151}, "undoped_seebeck_coefficient_by_axis_microvolt_per_K": {"best conducting": {"300 K": -365, "600 K": -98, "900 K": -2}, "second": {"300 K": 119, "600 K": 78, "900 K": 28}, "third": {"300 K": -140, "600 K": 62, "900 K": 58}}, "undoped_conductivity_over_relaxation_time_1e18_per_ohm_m_s": {"300 K": 0.00043, "600 K": 0.083, "900 K": 0.62}, "undoped_conductivity_over_relaxation_time_by_axis_1e18_per_ohm_m_s": {"best conducting": {"300 K": 0.00088, "600 K": 0.16, "900 K": 1.1}, "second": {"300 K": 0.00028, "600 K": 0.062, "900 K": 0.54}, "third": {"300 K": 0.00014, "600 K": 0.024, "900 K": 0.18}}, "undoped_carriers_of_each_sign_per_cm3": {"300 K": 3700000000000000.0, "600 K": 1.1e+18, "900 K": 1.1e+19}, "fermi_level_above_the_conduction_band_bottom_eV": {"300 K": [-0.05, 0.01, 0.11, 0.27], "600 K": [-0.17, -0.07, 0.06, 0.25], "900 K": [-0.18, -0.15, 0.0, 0.23]}, "conductivity_mass_in_electron_masses": {"300 K": [0.36, 0.39, 0.59, 1.5], "600 K": [0.63, 0.64, 0.8, 1.5], "900 K": [0.97, 0.97, 1.1, 1.6]}, "seebeck_mass_in_electron_masses": {"300 K": [0.47, 0.5, 0.75, 1.5], "600 K": [0.74, 0.76, 0.92, 1.5], "900 K": [null, 1.1, 1.1, 1.6]}, "highest_power_factor_over_relaxation_time_1e10_W_per_m_K2_s": {"300 K": 4.6, "600 K": 14, "900 K": 27}, "doping_at_that_power_factor_per_cm3": {"300 K": 2e+20, "600 K": 1e+21, "900 K": 1e+21}, "seebeck_coefficient_at_that_power_factor_microvolt_per_K": {"300 K": -84, "600 K": -88, "900 K": -124}, "with_a_coefficient_of_at_least_100_microvolt_per_K": {"highest_power_factor_over_relaxation_time_1e10_W_per_m_K2_s": {"300 K": 4.4, "600 K": 14}, "doping_at_that_power_factor_per_cm3": {"300 K": 9e+19, "600 K": 6e+20}, "seebeck_coefficient_at_that_power_factor_microvolt_per_K": {"300 K": -100, "600 K": -102}}, "gap_of_these_bands_eV": 0.44}, "ground_state": {"method": "r²SCAN+rVV10", "program": "dft", "energy_above_hull_meV_per_atom": 133, "magnetic_order": "none"}, "notes_on_the_results": {"notes": ["The undoped crystal's own electrons and holes change the coefficient by 10 μV/K or more up to 10¹⁹ per cm³ at 600 K and up to 10²⁰ at 900 K, and the second set's often at heavier doping and lower temperature too. Those values hang on the gap, and on giving electrons and holes the same relaxation time. r²SCAN usually makes a gap too narrow. HSE06 gives these bands a gap of 0.67 eV.", "The bands have a gap of 0.44 eV, against a gap of 0.60 eV without spin–orbit coupling.", "Within 0.3 eV of their bottom, the conduction bands have minima at the zone-boundary point k = (0.5, 0, −0.5) (one valley) and at Γ (one valley, 0.25 eV higher). Here k is in the reciprocal axes of the conventional cell. Valleys with a barrier of under 15 meV between them count as one. Where two bands cross, the interpolation can make the crossing look like a valley.", "The sums count the calculated bands' states within 1.2 eV of the band edges, with BoltzTraP2's limit on the Fermi function's argument (fd._FD_XMAX) set to 60. For the second set, our script finds the mean squared velocity at each energy in bins of 0.005 meV, on up to eight randomly shifted k-meshes.", "BoltzTraP2 interpolated the bands from 2,121 k-points that symmetry leaves distinct, and misses further points near the edges by about 1 meV. The crystal's lattice planes lie up to 10.3 Å apart, so each k-point near a band edge was put on a line of 16 across the zone, at right angles to those planes. As a check, the sums were repeated with lines of half as many, and with a Fourier series that is smoother from one line to the next, each time with other random shifts. That changes the given tables of Seebeck coefficients and conductivities by 1% or less, with a coefficient's size taken as at least 86 μV/K and at most 500. A Seebeck mass is also null where the coefficient is under 10 μV/K in size.", "The undoped values hang on the gap, and the coefficient above all on the assumption that electrons and holes have the same relaxation time. At 900 K the two sets disagree even in its sign, so the bands alone don't settle it. At 300 K they hold only for a perfect crystal, since a real one's defects can outnumber so few carriers.", "The highest power factor is sought among the dopings of 10¹⁷ to 10²¹ per cm³ that give the coefficient the carriers' own sign, and leave the Fermi level within 0.5 eV of the gap. At 600 and 900 K it is still rising at one of those limits. At 300 and 600 K its coefficient is under 100 μV/K in size, so the carriers' own conduction of heat would leave a poor thermoelectric."]}, "run_times": {"this_property": ["r²SCAN single point, 2 runs (10 atoms): 9 s (36 k-points) and 18 s (120 k-points) on 4 vCPUs (AMD EPYC).", "r²SCAN single point with band energies, 2 runs (10 atoms, 80 k-points): 14 s (bands at 54 k-points) and 16 s (bands at 149 k-points) on 16 vCPUs (AMD EPYC).", "r²SCAN single point with band energies (10 atoms, 80 k-points, bands at 15 k-points): 17 s on 4 vCPUs (AMD EPYC).", "r²SCAN+SOC single point with band energies, 4 runs (10 atoms, 60 k-points): from 16 s (bands at 55 k-points) to 97 s (bands at 176 k-points) on 16 vCPUs, summing to 2.9 min.", "r²SCAN+SOC single point with band energies, 7 runs (10 atoms, 60 k-points, bands at 247 k-points): 1.7 to 5.2 min each on 16 vCPUs (Intel Xeon), summing to 23 min.", "BoltzTraP2, band interpolation and Boltzmann transport, 3 runs (10 atoms, 8 bands): from 41 s (1,283 irreducible k-points) to 61 s (2,121 irreducible k-points) on 4 vCPUs (AMD EPYC), summing to 2.5 min.", "BoltzTraP2, band interpolation and search for valleys (10 atoms, 8 bands, 398 irreducible k-points): 8 s on 4 vCPUs (AMD EPYC).", "Together these used 7.2 vCPU-hours."]}}